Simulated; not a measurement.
{"formula": "Nb6NiRu", "space_group": "Pm-3", "property": "orbital make-up of the electronic states", "method": {"name": "r²SCAN, with Löwdin's projections of the states", "program": "our DFT code", "known_error": "In our tests on 61 crystals, our DFT code and VASP agreed within 0.05 eV on a centre and 1 point on a share nine times in ten, but another choice of orbitals often changes a share by 10 to 60% of itself, and typically moves a centre by 0.1 eV, or by 0.3 for an early metal's d and 0.7 for a metal's p."}, "notes": ["Our DFT code projects the states on free atoms' orbitals, made orthogonal by Löwdin's method, and our own script averages over energy, so counts and shares are approximate."], "caution": "The crystal's structure or ground state is in some doubt; see the notes after the results.", "values": {"filled_shells": null, "shares_at_the_fermi_level_percent": null}, "structure": {"cell": {"a": 5.109}, "sites": [["Nb", "6f", 0.2506, 0, 0.5], ["Ni", "1a", 0, 0, 0], ["Ru", "1b", 0.5, 0.5, 0.5]], "relaxed_in": "r²SCAN", "starting_structure": "a calculated one, made by putting other elements into a structure from the Materials Project or the Crystallography Open Database and relaxing it with the learned potential PET-OMat"}, "ground_state": {"method": "r²SCAN", "program": "our DFT code", "energy_above_hull_meV_per_atom": 42, "magnetic_order": "ferromagnetic", "kind_of_order_is_decided_in_this_method": false}, "notes_on_the_results": {"notes": ["A run for this analysis departs from the ground state's: a moment differs by 0.23 μB. So one of the two isn't converged, or they are in different states. For that reason its figures, which follow, don't count as the crystal's values. Filled states per atom, of the shells that this analysis covers, with their centre, and in brackets their mean energies around the 10% and the 90% mark: Nb 4d, 4.2 electrons at −2.13 eV (−3.99 to −0.51); Ni 3d, 8.7 electrons at −2.12 eV (−3.05 to −0.86); Ru 4d, 7.2 electrons at −2.66 eV (−3.97 to −0.94). Energies are from the Fermi level, and states are counted down to −12 eV, or −17 for Nb 4d. A shell may have gaps between its marks, and a little weight in a distant band can pull either one far out.", "A run for this analysis departs from the ground state's: a moment differs by 0.23 μB. So one of the two isn't converged, or they are in different states. For that reason its figures, which follow, don't count as the crystal's values. States at the Fermi level, per eV and per atom of each element: Nb 4d 0.781, Ni 3d 1.166 and Ru 4d 0.305. So the states there are 70% Nb 4d, 17% Ni 3d, 5% Ru 4d and 8% in other orbitals. All the states, of both spins, per eV and atom: 0.835 at the Fermi level. Below it they average 0.947 over 0.3 eV and 1.146 over 1.5 eV, and above it 0.674 and 0.908. Within 1.5 eV of the Fermi level, and averaged over about 0.1 eV, that density is highest (1.57) at −1.15 eV. It is lowest (0.60) at +0.20 eV.", "The remaining notes are on the crystal's structure and ground state.", "The magnetic order is undecided, since the lowest states are too close to rank with confidence. DFT often gives a metal weak moments that the real one lacks, so this one's may not be real."]}, "run_times": {"this_property": ["Our DFT code, r²SCAN single point with density of states, 4 runs (8 atoms, 13×13×13 k-mesh for the density of states, spin-polarised): from 27 s (7×7×7 k-mesh) to 66 s (11×11×11 k-mesh) on 16 vCPUs (AMD EPYC), summing to 2.9 min."]}}